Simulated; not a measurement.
{"material": "amorphous SiO₂/largely crystalline HfO₂ with an oxide layer of 50% Be and 50% Sn", "family": "dipole layers between amorphous silica and largely crystalline hafnia", "design": {"dopant": "Sn", "codopant": "Be", "share": 50}, "added_cations_1e14_per_cm2": {"Be": 3.63, "Sn": 3.63}, "method": "Learned potentials made this structure. NEP89 quenched the two films, and PET-MAD relaxed them, and then, with every mass set to 25 u, melted the middle of the stack at 5000 K, held it at 3200 K for 4.5 ps, cooled it to 1400 K in 9 ps and then to 100 K, and relaxed it. r²SCAN at 500 eV (PAW, Γ point, dipole correction) then relaxed it for up to 12 steps, towards 0.12 eV/Å. Atoms tagged 0 stayed where the potentials put them, and those tagged 2 moved as one body. The undoped stacks' and crystalline oxides' values were calculated beforehand in the DFT code, with the same PAW files. A threshold shift is the vacuum step of a blank, which is the same stack with a layer of HfO₂, less this stack's.", "check_against_measurements": "This method missed its check: for six elements, differences between mean shifts were 0.32 V off, where 0.25 was allowed and predicting no change gives 0.44. That supports a large change's direction, and not its size. The other quantities are unchecked. No measured shift was compared for Be. No measured shift was compared for Sn.", "limits": "There is no silicon channel, gate metal or fixed charge, and the layer was put at the interface by hand. The potentials have no explicit long-range electrostatics. PET-MAD's energies favour large dipoles more than r²SCAN's do, so it probably exaggerates differences between layers. The slab's free faces can set its gap. The melt's height is fixed by an assumed volume for each oxide, which the added thickness mostly repeats.", "note": "This is one small glass. Its step scatters from glass to glass by 0.6 to 1.2 V, depending on the layer, so only the mean of many is a prediction. A state's shares are as the DFT code divides it among the atoms, and another division would give other shares.", "zero_of_the_shifts": "The blank only adds HfO₂ to HfO₂, which should shift nothing, yet its vacuum step lies 0.26 ± 0.05 V from that of the stack with no layer, for an unknown cause. So the zero of these shifts is unsure by about that much, and those from the blank were mostly more negative than the measured ones.", "threshold_shift_of_all_cells_V": {"mean": -0.002, "standard_error": 0.074, "cells": 120, "mean_from_the_stack_with_no_layer": 0.257}, "r2SCAN": {"vacuum_step_hafnia_less_silica_eV": -0.898, "slab_gap_eV": 3.512, "highest_filled_state_shares": {"O": 0.95, "Si": 0.0, "Hf": 0.03, "Sn": 0.01, "Be": 0.0}, "lowest_empty_state_shares": {"O": 0.59, "Si": 0.07, "Hf": 0.04, "Sn": 0.28, "Be": 0.02}, "threshold_shift_V": -0.068, "largest_force_left_eV_per_angstrom": 0.105, "dopants": {"Be": {"effective_coordination_number": 2.97, "oxygen_bond_angstrom": 1.566, "share_of_its_oxygens_on_Si": 0.58, "share_of_its_oxygens_on_Hf": 0.5}, "Sn": {"effective_coordination_number": 5.01, "oxygen_bond_angstrom": 2.022, "share_of_its_oxygens_on_Si": 0.6, "share_of_its_oxygens_on_Hf": 0.45}}, "Si_O_Si_bridges": 39, "oxygens_on_one_Si": 18, "O_O_bonds": 0}, "HSE06_on_that_structure": {"vacuum_step_hafnia_less_silica_eV": -0.978, "slab_gap_eV": 4.611}, "structure_from_the_learned_potentials": {"cell_angstrom": [10.5, 10.5, 28.0], "elements": "O Si Si Si O O O Si O O O O O O O Si O O Si Si O O Si O O Si O O Si O Si O Si O Si O O O Si O O O O O Si Si O O O Si O O O O Si O O Si O O O O O Si O Si O Si Si Si O O O O Hf O O O Hf Hf O Hf O Hf Hf O O Hf O O O O Hf O O O O Hf Hf O O O Hf O O Hf O O O O Hf O Hf Hf O O Hf Hf Hf O O O O O O O O O Hf O O Hf Hf Hf Hf O O O O Hf O O O O O O Sn Be O Be O O O Sn O Be Be O O Sn O O Sn O", "tags": "00010101100101010011101101110001011110000001000010010101011110101100010112121211111222221212111212222222112122211212121121221211112122121122211111111111111111111111", "positions_angstrom": [[7.743, 0.365, 5.401], [9.655, 6.299, 8.02], [7.18, 1.645, 6.276], [8.31, 3.33, 10.343], [1.966, 5.513, 5.603], [2.854, 3.871, 9.609], [10.245, 7.582, 7.235], [2.837, 9.244, 10.059], [2.386, 0.098, 10.781], [6.762, 8.245, 5.206], [7.498, 1.3, 7.854], [9.852, 0.394, 10.31], [8.402, 5.485, 7.369], [5.712, 0.588, 11.951], [0.429, 5.288, 7.941], [0.517, 1.676, 15.309], [3.124, 0.401, 6.627], [3.268, 7.054, 7.365], [1.24, 8.02, 12.213], [3.349, 3.78, 11.145], [7.062, 4.187, 9.672], [9.973, 4.476, 5.649], [5.964, 5.157, 10.406], [6.888, 6.074, 11.364], [5.882, 6.712, 7.194], [1.954, 6.048, 16.316], [5.487, 4.263, 16.31], [6.978, 9.965, 9.98], [1.796, 0.036, 7.497], [5.55, 1.588, 6.077], [4.544, 6.226, 7.952], [2.17, 8.007, 10.864], [3.195, 3.532, 8.044], [9.317, 6.768, 9.533], [1.827, 1.345, 11.573], [0.984, 2.38, 10.672], [10.144, 8.479, 14.88], [1.057, 1.199, 8.392], [6.973, 10.341, 8.403], [4.412, 6.795, 5.067], [4.245, 4.676, 7.57], [9.366, 8.758, 5.215], [4.045, 2.17, 8.152], [4.916, 4.187, 11.232], [7.913, 9.271, 5.796], [8.308, 4.665, 5.972], [7.144, 5.593, 5.168], [2.264, 9.379, 8.543], [6.193, 8.541, 12.132], [2.872, 6.86, 5.788], [5.365, 10.351, 8.045], [5.001, 6.153, 9.515], [7.734, 9.245, 7.444], [4.436, 9.222, 10.272], [6.051, 6.814, 5.582], [3.272, 2.18, 11.817], [7.751, 3.126, 5.946], [9.922, 10.397, 11.864], [2.025, 8.616, 13.475], [8.381, 7.078, 12.982], [0.583, 6.502, 12.372], [1.903, 3.441, 7.032], [9.344, 2.727, 9.187], [0.908, 4.65, 6.509], [1.818, 0.625, 15.444], [5.769, 9.642, 11.089], [0.64, 10.018, 6.526], [0.274, 8.526, 6.035], [4.538, 0.976, 7.194], [0.021, 1.683, 9.542], [1.712, 7.989, 5.397], [7.728, 2.194, 11.279], [8.787, 7.482, 18.622], [2.153, 5.85, 21.112], [9.677, 2.44, 18.679], [10.126, 2.355, 20.905], [7.575, 8.001, 15.195], [2.154, 9.351, 21.115], [4.538, 2.331, 18.921], [4.367, 5.777, 18.889], [4.645, 2.147, 14.027], [10.222, 5.96, 18.715], [0.827, 4.056, 19.08], [3.619, 9.35, 22.512], [6.284, 0.607, 21.41], [7.399, 2.358, 21.113], [4.871, 5.856, 20.928], [6.284, 7.605, 21.41], [1.108, 2.772, 14.302], [4.914, 0.604, 22.885], [0.694, 0.712, 12.563], [7.73, 4.107, 22.929], [9.918, 9.372, 18.718], [2.891, 2.678, 17.39], [3.453, 4.01, 19.429], [7.396, 9.356, 21.115], [3.319, 0.739, 19.236], [3.619, 2.349, 22.512], [8.876, 2.355, 22.493], [10.168, 7.605, 22.86], [7.728, 0.608, 22.928], [10.124, 5.854, 20.905], [3.618, 5.85, 22.51], [4.871, 9.355, 20.929], [0.725, 7.627, 19.305], [1.966, 0.745, 17.683], [2.471, 7.599, 22.928], [0.683, 0.679, 19.255], [2.471, 4.1, 22.928], [4.914, 7.601, 22.885], [1.039, 0.6, 21.393], [2.325, 5.037, 15.094], [4.307, 2.842, 15.779], [1.039, 4.1, 21.39], [3.252, 9.804, 17.142], [2.471, 0.6, 22.933], [7.131, 4.388, 17.534], [8.876, 5.854, 22.492], [9.19, 6.635, 14.906], [6.136, 6.299, 18.088], [10.17, 4.102, 22.861], [8.72, 0.631, 18.923], [10.167, 0.605, 22.861], [4.914, 4.104, 22.886], [3.875, 7.631, 19.143], [4.872, 2.357, 20.929], [5.993, 3.96, 19.199], [5.927, 0.691, 19.297], [4.373, 9.496, 18.757], [2.674, 5.42, 17.636], [2.154, 2.349, 21.114], [7.338, 7.72, 17.215], [1.038, 7.601, 21.39], [8.875, 9.354, 22.493], [7.113, 0.598, 17.493], [7.398, 5.855, 21.113], [8.539, 9.49, 17.092], [0.325, 6.122, 16.647], [7.729, 7.604, 22.927], [6.284, 4.106, 21.411], [10.124, 9.355, 20.905], [8.841, 4.421, 18.771], [7.957, 2.519, 17.421], [0.311, 2.094, 16.933], [6.047, 9.15, 17.743], [9.726, 0.891, 14.869], [1.125, 4.611, 13.568], [2.281, 3.984, 18.377], [7.003, 0.418, 15.496], [7.341, 0.989, 12.024], [8.116, 5.844, 16.423], [9.796, 4.962, 14.089], [2.438, 4.612, 12.141], [1.577, 9.08, 15.422], [9.282, 4.29, 11.239], [6.948, 7.294, 12.329], [4.68, 1.573, 12.666], [5.282, 1.705, 17.077], [0.691, 9.596, 17.221], [8.507, 9.843, 14.909], [2.537, 7.492, 16.006], [8.481, 0.007, 12.647], [9.222, 6.204, 11.409], [10.36, 8.838, 11.847]]}, "structure_after_r2SCAN": {"cell_angstrom": [10.5, 10.5, 28.0], "elements": "O Si Si Si O O O Si O O O O O O O Si O O Si Si O O Si O O Si O O Si O Si O Si O Si O O O Si O O O O O Si Si O O O Si O O O O Si O O Si O O O O O Si O Si O Si Si Si O O O O Hf O O O Hf Hf O Hf O Hf Hf O O Hf O O O O Hf O O O O Hf Hf O O O Hf O O Hf O O O O Hf O Hf Hf O O Hf Hf Hf O O O O O O O O O Hf O O Hf Hf Hf Hf O O O O Hf O O O O O O Sn Be O Be O O O Sn O Be Be O O Sn O O Sn O", "tags": "00010101100101010011101101110001011110000001000010010101011110101100010112121211111222221212111212222222112122211212121121221211112122121122211111111111111111111111", "positions_angstrom": [[7.743, 0.365, 5.401], [9.655, 6.299, 8.02], [7.18, 1.645, 6.276], [8.319, 3.427, 10.272], [1.966, 5.513, 5.603], [2.813, 3.897, 9.575], [10.245, 7.582, 7.235], [2.832, 9.304, 10.051], [2.316, 0.14, 10.764], [6.762, 8.245, 5.206], [7.498, 1.3, 7.854], [9.747, 0.478, 10.176], [8.402, 5.485, 7.369], [5.675, 0.728, 11.892], [0.429, 5.288, 7.941], [0.277, 1.956, 15.009], [3.124, 0.401, 6.627], [3.268, 7.054, 7.365], [1.208, 8.148, 12.086], [3.315, 3.832, 11.104], [7.062, 4.294, 9.642], [9.973, 4.476, 5.649], [5.936, 5.2, 10.409], [6.816, 6.122, 11.404], [5.882, 6.712, 7.194], [1.829, 6.297, 16.044], [5.337, 4.772, 15.949], [6.965, 10.007, 9.987], [1.796, 0.036, 7.497], [5.55, 1.588, 6.077], [4.544, 6.226, 7.952], [2.207, 8.029, 10.808], [3.195, 3.532, 8.044], [9.286, 6.798, 9.507], [1.744, 1.403, 11.527], [0.914, 2.438, 10.616], [10.054, 8.783, 14.678], [1.057, 1.199, 8.392], [6.973, 10.341, 8.403], [4.412, 6.795, 5.067], [4.245, 4.676, 7.57], [9.366, 8.758, 5.215], [4.045, 2.17, 8.152], [4.9, 4.175, 11.175], [7.913, 9.271, 5.796], [8.308, 4.665, 5.972], [7.144, 5.593, 5.168], [2.264, 9.379, 8.543], [6.077, 8.64, 12.141], [2.872, 6.86, 5.788], [5.365, 10.351, 8.045], [4.975, 6.191, 9.516], [7.734, 9.245, 7.444], [4.42, 9.345, 10.245], [6.051, 6.814, 5.582], [3.19, 2.239, 11.755], [7.751, 3.126, 5.946], [9.845, 10.442, 11.708], [1.94, 8.856, 13.312], [8.351, 7.34, 12.821], [0.561, 6.631, 12.264], [1.903, 3.441, 7.032], [9.332, 2.833, 9.092], [0.908, 4.65, 6.509], [1.568, 0.916, 15.154], [5.73, 9.75, 11.086], [0.64, 10.018, 6.526], [0.274, 8.526, 6.035], [4.538, 0.976, 7.194], [-0.022, 1.755, 9.464], [1.712, 7.989, 5.397], [7.737, 2.293, 11.203], [8.558, 7.867, 18.398], [1.945, 6.205, 20.79], [9.48, 2.782, 18.381], [9.918, 2.71, 20.583], [7.468, 8.236, 14.965], [1.946, 9.706, 20.792], [4.32, 2.671, 18.612], [4.188, 6.102, 18.596], [4.586, 2.504, 13.849], [9.952, 6.299, 18.421], [0.626, 4.418, 18.762], [3.411, 9.704, 22.19], [6.076, 0.961, 21.088], [7.191, 2.713, 20.79], [4.663, 6.211, 20.606], [6.076, 7.959, 21.088], [0.888, 2.967, 13.919], [4.706, 0.958, 22.562], [0.571, 0.755, 12.463], [7.522, 4.461, 22.607], [9.702, 9.728, 18.43], [2.717, 3.033, 17.098], [3.248, 4.342, 19.174], [7.188, 9.711, 20.793], [3.107, 1.054, 18.89], [3.411, 2.704, 22.19], [8.668, 2.71, 22.171], [9.96, 7.96, 22.537], [7.52, 0.962, 22.606], [9.916, 6.209, 20.583], [3.41, 6.205, 22.188], [4.663, 9.71, 20.607], [0.508, 7.939, 18.98], [1.758, 1.11, 17.364], [2.263, 7.954, 22.606], [0.469, 1.067, 18.931], [2.263, 4.455, 22.606], [4.706, 7.956, 22.563], [0.831, 0.955, 21.071], [2.207, 5.175, 14.906], [4.119, 3.369, 15.483], [0.831, 4.454, 21.068], [3.047, 10.124, 16.763], [2.263, 0.954, 22.611], [6.943, 4.701, 17.247], [8.668, 6.208, 22.17], [9.129, 6.924, 14.769], [5.97, 6.644, 17.842], [9.962, 4.456, 22.539], [8.495, 0.994, 18.612], [9.959, 0.959, 22.538], [4.706, 4.458, 22.564], [3.69, 7.967, 18.808], [4.664, 2.711, 20.607], [5.771, 4.31, 18.876], [5.71, 1.041, 18.956], [4.166, 9.823, 18.424], [2.522, 5.724, 17.376], [1.946, 2.703, 20.792], [7.132, 8.057, 16.968], [0.83, 7.956, 21.068], [8.667, 9.709, 22.17], [6.906, 0.978, 17.156], [7.19, 6.21, 20.791], [8.352, 9.831, 16.814], [0.204, 6.42, 16.343], [7.521, 7.959, 22.605], [6.076, 4.46, 21.089], [9.916, 9.709, 20.583], [8.609, 4.725, 18.56], [7.817, 2.873, 17.06], [0.139, 2.442, 16.612], [5.847, 9.505, 17.433], [9.426, 1.253, 14.63], [0.992, 4.821, 13.347], [2.093, 4.327, 18.116], [6.783, 0.636, 15.183], [7.295, 1.105, 11.935], [8.062, 6.167, 16.307], [9.663, 5.244, 13.884], [2.443, 4.741, 12.054], [1.515, 9.367, 15.251], [9.308, 4.376, 11.168], [6.88, 7.415, 12.281], [4.641, 1.746, 12.581], [5.157, 2.226, 16.766], [0.523, 9.909, 16.98], [8.356, 10.097, 14.67], [2.443, 7.704, 15.678], [8.398, 0.046, 12.484], [9.148, 6.281, 11.384], [10.329, 8.905, 11.611]]}, "run_times": ["melt and quench of 2 cells with the learned potential PET-MAD, 64 runs (164 atoms): 2,167 to 7,486 s each on 4 vCPUs (AMD EPYC, Intel Xeon).", "r²SCAN relaxation, 128 runs (164 atoms): 135 to 988 s each on 16 vCPUs (AMD EPYC, Intel Xeon).", "HSE06 single point, 4 runs (164 atoms): 730 to 1,393 s each on 16 vCPUs (AMD EPYC, Intel Xeon)."]}